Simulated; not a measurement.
{"formula": "CoO2", "space_group": "Pnma", "property": "relaxed structure and formation energy", "method": {"name": "r²SCAN+U (U = 2.3 eV on Co)", "program": "dft", "known_error": "On oxides and halides with a U in our tests, it missed measured formation enthalpies by 0.03 eV per atom and volumes by 1% on average. Its competing phases and elements may have used any of our builds. Put on one zero, their energies agreed within 0.13 meV per atom in nine of ten, but about one magnetic run in fifty ended in another state."}, "notes": ["A learned potential took the relaxation's first steps, and DFT finished it. No distortion of lower symmetry was looked for, except any that an order of spins or orbitals brings, so the crystal may be unstable against one.", "The hull is built from a list of measured and predicted phases of these elements, in the same method. Most of those were relaxed by a learned potential and then loosely by DFT, which in a few left the potential's cell as it was.", "The energies of the metals with a U, and of O₂, F₂ and Cl₂, each have a shift that is fitted to measured formation enthalpies.", "A label such as Co1 counts that element's sites, in the structure's order.", "The formation energy is relative to Co's fitted energy and O₂'s fitted energy.", "In our tests on oxides, the gap in r²SCAN with a U missed measured ones by 0.5 eV on average, and was about as often too wide as too narrow.", "r²SCAN+U can choose the wrong magnetic order, or give one to a crystal that really has none."], "caution": "Some of these results are doubtful; see the notes after them.", "values": {"formation_energy_eV_per_atom": -0.838, "energy_above_hull_meV_per_atom": 180, "band_gap_eV": 0.64, "gap_is_direct": false, "least_direct_gap_eV": 0.71, "density_g_per_cm3": 5.26, "volume_Å3_per_atom": 9.57, "magnetic_order": "antiferromagnetic", "kind_of_order_is_decided_in_this_method": true, "net_moment_μB_per_formula_unit": 0.0, "dimensions_of_bonding": 3, "is_polar": false, "nearest_neighbours_Å": {"Co–O": 1.82}, "neighbours": {"Co1": "6 O at 1.82 to 1.88 Å [CoO₆ octahedron, angles 81 to 99°]", "Co2": "6 O at 1.83 to 1.88 Å [CoO₆ octahedron, angles 80 to 100°]", "O1": "3 Co (1 at 1.84 and 2 at 1.88 Å)", "O2": "3 Co (1 at 1.84 and 2 at 1.86 Å)", "O3": "3 Co (1 at 1.83 and 2 at 1.88 Å)", "O4": "3 Co (1 at 1.82 and 2 at 1.85 Å)"}, "shortest_distances_of_other_pairs_Å": {"Co–Co": 2.83}, "lowest_mixture_of_other_formulas": [{"formula": "Co3O4", "space_group": "Fd-3m", "share_of_atoms": 0.778, "formation_energy_eV_per_atom": -1.309, "structure_is_from": "the Materials Project"}, {"formula": "O2", "share_of_atoms": 0.222}], "energy_above_that_mixture_meV_per_atom": 180}, "measured": ["Measured on CoO2 (Cm): volume 10.12 Å³/atom (diffraction)."], "structure": {"cell": {"a": 8.225, "b": 2.835, "c": 9.845}, "sites": [["Co", "4c", 0.0567, 0.25, 0.1149], ["Co", "4c", 0.0836, 0.25, 0.6027], ["O", "4c", 0.0829, 0.25, 0.9297], ["O", "4c", 0.3014, 0.25, 0.6474], ["O", "4c", 0.3843, 0.25, 0.9809], ["O", "4c", 0.4715, 0.25, 0.2142]], "relaxed_in": "r²SCAN+U (U = 2.3 eV on Co)", "before_relaxation": {"source": "a calculated one from the Materials Project", "space_group": "Pnma", "cell": {"a": 8.309, "b": 2.869, "c": 9.926}, "sites": [["Co", "4c", 0.0526, 0.25, 0.1158], ["Co", "4c", 0.0878, 0.25, 0.6014], ["O", "4c", 0.0861, 0.25, 0.9311], ["O", "4c", 0.306, 0.25, 0.6481], ["O", "4c", 0.3843, 0.25, 0.9778], ["O", "4c", 0.4633, 0.25, 0.214]]}}, "notes_on_the_results": {"notes": ["Through its 6 O, each Co shares edges with 4 Co, and corners with 4 Co (Co–O–Co 125 to 130°).", "Another structure of this formula, one from our own calculations in space group Pnnm, lies 52 meV per atom below the crystal. That structure has a formation energy of −0.890 eV per atom and 8.4 Å³ per atom, and is listed with 6 atoms in its primitive cell. On its own mesh of k-points, that structure's gap is zero in r²SCAN+U (a full calculation may find another magnetic order, and a gap that differs by about 1 eV).", "Another structure of this formula, in space group C2/m, lies 29 meV per atom below the crystal.", "Occupations of the d shells' natural orbitals, out of 1 for each spin, with U = 2.3 eV on Co: Co1, majority 1.00, 0.99 × 2, 0.51, 0.49 and minority 0.99, 0.97, 0.44, 0.39, 0.34; Co2, majority 0.99 × 3, 0.51, 0.48 and minority 0.99, 0.97, 0.44, 0.39, 0.34.", "The electrons with a U may settle in several states, and this is the lowest that a search found in this cell.", "The band gap is indirect, from a point near k = (0, 0.17, 0) to a point near k = (0.01, 0.28, 0.04). At their nearest, the two edges' k-points lie 0.25 Å⁻¹ apart. The least direct gap lies at a point near k = (0, 0.22, 0). Here k is in the reciprocal axes of the conventional cell."]}, "run_times": {"relaxation_and_ground_state": ["The learned potential PET-OMat, first guess at the structure, which DFT may not use (24 atoms): 14 s on 4 vCPUs (AMD EPYC).", "r²SCAN+U single point, 24 runs (24 atoms): from 18 s (60 k-points, light settings) to 83 s (48 k-points, spin-polarised) on 4 vCPUs (Intel Xeon), summing to 20 min.", "r²SCAN+U single point, 58 runs (spin-polarised): from 7 s (24 atoms, 60 k-points, light settings) to 2.1 min (48 atoms, 120 k-points) on 16 vCPUs (Intel Xeon), summing to 25 min.", "r²SCAN+U search for the lowest filling of the orbitals, 3 runs (24 atoms, 12 k-points, spin-polarised, light settings): 56 s to 7.7 min each on 4 vCPUs (Intel Xeon), summing to 14 min.", "r²SCAN+U single point (24 atoms, 48 k-points, spin-polarised): 2.7 min on 4 vCPUs (Intel Xeon).", "r²SCAN+U relaxation, 9 runs (spin-polarised): from 29 s (24 atoms, 90 k-points, 7 steps) to 2.9 min (24 atoms, 162 k-points, 9 steps) on 16 vCPUs (Intel Xeon), summing to 12 min.", "r²SCAN+U single point with band energies, 3 runs (24 atoms, 240 k-points, spin-polarised): from 39 s (bands at 15 k-points) to 1.9 min (bands at 119 k-points) on 16 vCPUs (Intel Xeon), summing to 3.8 min.", "Together these used 14 vCPU-hours."]}}